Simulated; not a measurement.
{"formula": "Co3Pa(BO3)4", "space_group": "C2", "property": "magnetic ground state among collinear orders", "method": {"name": "r²SCAN+U (U = 2.3 eV on Co)", "program": "dft", "known_error": "On oxides and halides with a U in our tests, it told rightly whether a magnet has a net moment or is an antiferromagnet in 158 of 184, missed measured ordered moments by 0.3 μB on average, and gave an order to 10 of 11 that really have none."}, "notes": ["The moments are spins alone, and a site's is that within a sphere whose radius is about 0.4 of its atom's shortest bond.", "A label such as Co2 counts that element's sites, in the structure's order.", "The values with spin–orbit coupling rest on a further run, with no atom moved and the spins started along c. All the others leave it out.", "Few compounds of Pa have been made, so a missing competing phase is likelier than usual.", "In our tests on oxides, the gap in r²SCAN with a U missed measured ones by 0.5 eV on average, and was about as often too wide as too narrow.", "With a U, an order of the d orbitals can distort a crystal far more than it really does."], "caution": "Some of these results are doubtful; see the notes after them.", "values": {"magnetic_order": "antiferromagnetic", "kind_of_order_is_decided_in_this_method": false, "net_moment_μB_per_formula_unit": 0.0, "site_moments_μB": {"Co2": [2.59, -2.59], "Co1": [3.02, -3.02], "O6": [0.03, -0.03], "O3": [0.11, -0.11], "O7": [0.06, -0.06]}, "with_spin_orbit": {"sizes_of_spin_moments_μB": {"Co": {"from": 2.59, "to": 3.02}}}, "without_it_on_the_same_k_points": {"sizes_of_spin_moments_μB": {"Co": {"from": 2.59, "to": 3.02}}}, "list_of_orders": [{"order": "the ground state's order (spins opposed in all of the Co1–Co2 pairs at 3.19 Å, all of the Co2–Co2 pairs at 3.25 Å and none of the Co1–Co2 pairs at 4.27 Å)", "energy_meV_per_magnetic_atom": -15.8}, {"order": "spins opposed in none of the Co1–Co2 pairs at 3.19 Å, all of the Co2–Co2 pairs at 3.25 Å and none of the Co1–Co2 pairs at 4.27 Å", "energy_meV_per_magnetic_atom": -13.7}, {"order": "spins opposed in all of the Co1–Co2 pairs at 3.19 Å, none of the Co2–Co2 pairs at 3.25 Å and all of the Co1–Co2 pairs at 4.27 Å", "energy_meV_per_magnetic_atom": -12.6}, {"order": "parallel spins", "energy_meV_per_magnetic_atom": 0}]}, "structure": {"cell": {"a": 7.899, "b": 9.293, "c": 6.025, "beta": 114.28}, "sites": [["Co", "2a", 0, 0, 0], ["Co", "4c", 0.2144, 0.3328, 0.5309], ["Pa", "2a", 0, 0.5973, 0], ["B", "2b", 0, 0.0534, 0.5], ["B", "2b", 0, 0.6042, 0.5], ["B", "4c", 0.2249, 0.2868, 0.0524], ["O", "2b", 0, 0.1985, 0.5], ["O", "2b", 0, 0.4619, 0.5], ["O", "4c", 0.06, 0.9795, 0.3448], ["O", "4c", 0.0847, 0.6752, 0.3718], ["O", "4c", 0.1658, 0.3893, 0.1685], ["O", "4c", 0.1755, 0.8256, 0.0783], ["O", "4c", 0.216, 0.1386, 0.0657]], "relaxed_in": "r²SCAN+U (U = 2.3 eV on Co)", "starting_structure": "a calculated one from the Alexandria database"}, "ground_state": {"method": "r²SCAN+U", "program": "dft", "energy_above_hull_meV_per_atom": 117}, "notes_on_the_results": {"notes": ["By their coarse meshes of k-points, the list's energies can be several meV off.", "The crystal's relaxation began in space group R32 with 20 atoms in the primitive cell, and didn't keep that symmetry.", "Spins are opposed in all of the Co1–Co2 pairs at 3.20 Å and in all of the Co2–Co2 pairs at 3.25 Å.", "This is the lowest state found from ten collinear starts. The list's distances and energies, per Co, are from rougher runs with fewer k-points, on the structure relaxed from parallel spins. With the two compared states relaxed and with the full k-points, this state lies 16.1 meV per Co below parallel spins. The list leaves out further states, from −12.3 up.", "The electrons with a U may settle in several states, and this is the lowest that a search found in this cell. The orbitals with a U have less symmetry than the starting structure, and the atoms were free to follow."]}}